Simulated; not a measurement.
{"formula": "LiYbF4", "space_group": "I4_1/a", "property": "Bader charges", "method": {"name": "r²SCAN, with Bader's analysis of the density", "program": "our DFT code", "known_error": "In our tests on over 100 crystals, our DFT code's and VASP's mean charges of an element differed by 0.01 e in the median, and by about 0.3 e at most, in perchlorates, where our DFT code's match a calculation with all the electrons."}, "notes": ["A Bader charge is not an oxidation state: in a salt it's usually smaller, and in an alloy it also counts how the atoms share the space.", "Our own script averages the atoms' charges, and gives any maximum of the density on a bond between two like atoms of a non-metal or metalloid to those atoms.", "The values leave out spin–orbit coupling.", "The remaining notes are on the crystal's structure and ground state.", "r²SCAN binds trivalent Yb too weakly, by about 0.6 eV for each Yb atom beyond its usual error, and divalent YbCl₂ by 0.4, in our tests against measurement. It also puts Yb's filled 4f levels too high, which narrows the gap of a compound of divalent Yb or closes it.", "Beside the open 4f shell of trivalent Ce, Eu or Yb, the gap in r²SCAN usually opens at the 4f levels, and was 4 to 8 times too narrow in our tests on five oxides.", "With spin–orbit coupling a gap in r²SCAN is usually too narrow, so it needn't be nearer the real one than the gap without.", "r²SCAN can choose the wrong magnetic order, or give one to a crystal that really has none."], "caution": "The crystal's structure or ground state is in some doubt; see the notes after the results.", "structure": {"origin_choice": 2, "cell": {"a": 5.114, "c": 10.562}, "sites": [["Li", "4a", 0, 0.25, 0.125], ["Yb", "4b", 0, 0.25, 0.625], ["F", "16f", 0.1691, 0.0296, 0.7921]], "relaxed_in": "r²SCAN", "starting_structure": "a measured one from the Crystallography Open Database"}, "values": {"mean_charges_e": {"Li": 0.92, "Yb": 2.35, "F": -0.82}, "mean_basin_volumes_Å3": {"Li": 3.0, "Yb": 11.4, "F": 13.7}}, "ground_state": {"method": "r²SCAN", "program": "our DFT code", "energy_above_hull_meV_per_atom": 0, "magnetic_order": "ferromagnetic", "kind_of_order_is_decided_in_this_method": false}, "notes_on_the_results": {"notes": ["The remaining notes are on the crystal's structure and ground state.", "The magnetic order is undecided, since the lowest states are too close to rank with confidence.", "The gap depends on the order: in r²SCAN and on the same k-points, another state, with opposed spins and no net moment, has a gap that is 0.05 eV wider."]}, "run_times": {"this_property": ["Our DFT code, r²SCAN single point with Bader charges (12 atoms, 300 k-points, spin-polarised): 47 s on 4 vCPUs (AMD EPYC)."]}}